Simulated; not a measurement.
{"formula": "RbPaI6", "space_group": "C2/m", "property": "band gap", "method": {"name": "HSE06, without phonons or spin–orbit coupling, but for the values that name the coupling", "program": "dft", "known_error": "In our three tests on gaps that end in an empty f level, HSE06 without spin–orbit coupling lay 0 to 1.1 eV above the measured optical gap."}, "notes": ["The change that spin–orbit coupling makes to the gap is from HSE06 made self-consistent with it.", "The remaining notes are on the crystal's structure and ground state.", "Few compounds of Pa have been made, so a missing competing phase is likelier than usual."], "caution": "The crystal's structure or ground state is in some doubt; see the notes after the results.", "values": {"band_gap_eV": 2.35, "gap_type": "direct", "valence_top_at": "Γ", "conduction_bottom_at": "Γ", "least_direct_gap_eV": 2.35, "band_gap_with_spin_orbit_eV": 2.15, "least_direct_gap_with_spin_orbit_eV": 2.15}, "structure": {"cell": {"a": 9.03, "b": 11.819, "c": 7.258, "beta": 104.05}, "sites": [["Rb", "2a", 0, 0, 0], ["Pa", "2d", 0, 0.5, 0.5], ["I", "4i", 0.2174, 0, 0.6299], ["I", "8j", 0.1258, 0.3246, 0.781]], "relaxed_in": "r²SCAN+rVV10", "starting_structure": "a calculated one from the Alexandria database"}, "ground_state": {"method": "r²SCAN+rVV10", "program": "dft", "energy_above_hull_meV_per_atom": 0, "band_gap_eV": 1.36, "band_gap_with_spin_orbit_eV": 1.21, "magnetic_order": "none"}, "notes_on_the_results": {"notes": ["The remaining notes are on the crystal's structure and ground state.", "The crystal's strongest bonds, judged by their lengths, formed layers before its relaxation, and now form a three-dimensional network."]}, "run_times": {"this_property": ["HSE06 single point with band energies (8 atoms, 48 k-points, bands at 3 k-points): 3.8 min on 16 vCPUs (Intel Xeon).", "HSE06 single point (8 atoms, 12 k-points): 46 s on 16 vCPUs (Intel Xeon).", "HSE06+SOC single point (8 atoms, 12 k-points): 6.3 min on 16 vCPUs (Intel Xeon).", "Together these used 2.9 vCPU-hours."]}}